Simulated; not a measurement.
{"formula": "HfRuRhGe", "space_group": "I-4m2", "property": "electric field gradients and quadrupole couplings", "method": {"name": "r²SCAN", "program": "dft", "known_error": "In our tests on 74 crystals, 83 quadrupole couplings of various elements lay typically 10% from the measured ones, and within 25% four times in five, though small ones can be far off."}, "notes": ["The gradients are for atoms at rest. Vzz is the tensor's principal value of largest size. A coupling is the size of eQVzz/h, for the isotope's tabulated quadrupole moment Q (Stone, IAEA, INDC(NDS)-0833, 2021).", "Spin–orbit coupling is left out, which can move the gradients at and beside Hf. In our tests it moved some heavy elements' by next to nothing, and Bi's in Bi₂Se₃ by over half."], "caution": "Some of these results are doubtful; see the notes after them.", "structure": {"cell": {"a": 4.202, "c": 6.897}, "sites": [["Hf", "2a", 0, 0, 0], ["Ru", "2c", 0, 0.5, 0.25], ["Rh", "2d", 0, 0.5, 0.75], ["Ge", "2b", 0, 0, 0.5]], "relaxed_in": "r²SCAN", "starting_structure": "a calculated one from the Alexandria database"}, "values": {"sites": {"Hf": {"Vzz_1e21_V_per_m2": -4.06, "asymmetry": 0.0, "isotope": "177Hf", "quadrupole_coupling_size_MHz": 331, "highest_NQR_line_MHz": 70.8}, "Ru": {"Vzz_1e21_V_per_m2": 3.31, "asymmetry": 0.0, "isotope": "101Ru", "quadrupole_coupling_size_MHz": 36.9, "highest_NQR_line_MHz": 11.1}, "Rh": {"Vzz_1e21_V_per_m2": 2.5, "asymmetry": 0.0}, "Ge": {"Vzz_1e21_V_per_m2": 0.91, "asymmetry": 0.0, "Vzz_axis": "along c", "isotope": "73Ge", "quadrupole_coupling_size_MHz": 4.3, "highest_NQR_line_MHz": 0.717}}}, "ground_state": {"method": "r²SCAN", "program": "dft", "energy_above_hull_meV_per_atom": 91, "magnetic_order": "none"}, "notes_on_the_results": {"notes": ["By Löwdin's projections, Ge's p orbital along the axis of Vzz holds 0.97 electrons, and the two across it 0.97 each on average. These counts move charge from anions to cations, so they compare only between sites with like neighbours, and to about 0.03 electron. In our tests an imbalance of under 0.2 electron followed the gradient poorly.", "At Hf, Ru and Rh, a coarser mesh of k-points may change the gradient by up to a quarter, or by 0.04 × 10²¹ V/m² where it is small."]}, "run_times": {"this_property": ["r²SCAN single point with electric field gradients (4 atoms, 18,000 k-points): 32 s on 16 vCPUs (AMD EPYC).", "r²SCAN single point with electric field gradients (4 atoms, 6,400 k-points): 49 s on 4 vCPUs (AMD EPYC).", "r²SCAN single point (4 atoms, 3,456 k-points): 52 s on 4 vCPUs (Intel Xeon).", "Together these used 15 vCPU-minutes."]}}